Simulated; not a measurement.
{"formula": "Sc3Fe", "space_group": "Pnma", "property": "relaxed structure and formation energy", "method": {"name": "r²SCAN", "program": "dft", "known_error": "On magnetic metals in our tests, it missed measured formation enthalpies by 0.08 eV per atom and volumes by 2% on average. Its competing phases and elements may have used any of our builds. Put on one zero, their energies agreed within 0.13 meV per atom in nine of ten, but about one magnetic run in fifty ended in another state."}, "notes": ["A learned potential took the relaxation's first steps, and DFT finished it. No distortion of lower symmetry was looked for, except any that an order of spins or orbitals brings, so the crystal may be unstable against one.", "The hull is built from a list of measured and predicted phases of these elements, in the same method. Most of those were relaxed by a learned potential and then loosely by DFT, which in a few left the potential's cell as it was.", "In our tests the cohesive energies of 22 transition metals missed by 0.4 eV per atom on average, and a compound carries its elements' errors in proportion.", "The states at the Fermi level are averaged over about 0.1 eV.", "A label such as Sc1 counts that element's sites, in the structure's order.", "The formation energy is relative to hcp Sc (ferromagnetic in r²SCAN, unlike the real metal; the moments lower that metal by about 40 meV per Sc atom) and ferromagnetic bcc Fe.", "r²SCAN puts the magnetic metals Cr, Fe and Co too low in energy beside many of their compounds, so one that has been made can seem unstable, most of all where that element is among its competing phases. In our tests, the formation energies of CoSb, Co₂P, Zr₂Co, HfCo₂, FeGe, FeSi and Cr₃Si lay about 0.1 to 0.2 eV per atom above measured ones, but those of Pt's alloys with Cr or Fe (CrPt₃, FePt, FePt₃ and Fe₃Pt) lay about as far below.", "r²SCAN can give a metal moments that are too large, or that the real one lacks, and can choose the wrong order."], "values": {"formation_energy_eV_per_atom": 0.049, "energy_above_hull_meV_per_atom": 111, "cohesive_energy_eV_per_atom": 4.14, "band_gap_eV": 0.0, "states_at_fermi_level_per_eV_per_atom": 0.55, "unenhanced_sommerfeld_coefficient_mJ_per_K2_per_mol_of_atoms": 1.3, "density_g_per_cm3": 3.81, "volume_Å3_per_atom": 20.78, "magnetic_order": "antiferromagnetic", "kind_of_order_is_decided_in_this_method": true, "net_moment_μB_per_formula_unit": 0.0, "dimensions_of_bonding": 3, "is_polar": false, "nearest_neighbours_Å": {"Sc–Fe": 2.58}, "neighbours": {"Sc1": "2 Fe at 2.58 and 2.72 Å (128° apart) and 10 Sc at 3.18 to 3.67 Å [1 more Fe at 3.49 Å]", "Sc2": "3 Fe (1 at 2.63, 1 at 2.80 and 1 at 2.92 Å) and 10 Sc at 3.18 to 3.41 Å", "Fe": "8 Sc at 2.58 to 2.92 Å"}, "lowest_mixture_of_other_formulas": [{"formula": "Sc", "share_of_atoms": 0.625}, {"formula": "ScFe2", "space_group": "Fd-3m", "share_of_atoms": 0.375, "formation_energy_eV_per_atom": -0.164, "structure_is_from": "the Materials Project"}], "energy_above_that_mixture_meV_per_atom": 111}, "structure": {"cell": {"a": 6.523, "b": 8.524, "c": 5.979}, "sites": [["Sc", "4c", 0.0312, 0.25, 0.1086], ["Sc", "8d", 0.1859, 0.0501, 0.6727], ["Fe", "4c", 0.4025, 0.25, 0.9588]], "relaxed_in": "r²SCAN", "before_relaxation": {"source": "a calculated one from the Alexandria database", "space_group": "Pnma", "cell": {"a": 6.598, "b": 8.387, "c": 5.812}, "sites": [["Sc", "4c", 0.0447, 0.25, 0.1244], ["Sc", "8d", 0.177, 0.0627, 0.6694], ["Fe", "4c", 0.3888, 0.25, 0.9669]]}}, "notes_on_the_results": {"notes": ["Another structure of this formula, one built by analogy in space group Pnma too but with its atoms arranged differently, lies 15 meV per atom below the crystal. That structure has a formation energy of 0.034 eV per atom and 20.8 Å³ per atom, and is listed with 32 atoms in its primitive cell. On its own mesh of k-points, that structure's gap is zero in r²SCAN."]}, "run_times": {"relaxation_and_ground_state": ["The learned potential PET-OMat, first guess at the structure, which DFT may not use (16 atoms): 8 s on 4 vCPUs (AMD EPYC).", "r²SCAN single point, 2 runs (16 atoms): 26 s (96 k-points, light settings) and 31 s (36 k-points, spin-polarised) on 4 vCPUs (AMD EPYC).", "r²SCAN single point, 23 runs (spin-polarised): from 6 s (16 atoms, 96 k-points, light settings) to 60 s (32 atoms, 4×4×4 k-mesh, light settings) on 16 vCPUs, summing to 11 min.", "r²SCAN relaxation, 3 runs (16 atoms, 120 k-points, spin-polarised): from 46 s to 89 s (both of those: 8 steps) on 16 vCPUs (AMD EPYC), summing to 3.2 min.", "r²SCAN single point, 2 runs (16 atoms, 96 k-points, spin-polarised, light settings): 25 to 30 s each on 16 vCPUs (AMD EPYC).", "r²SCAN single point with band energies (16 atoms, 280 k-points, bands at 143 k-points, spin-polarised): 1.8 min on 16 vCPUs (AMD EPYC).", "Together these used 4.5 vCPU-hours."]}}